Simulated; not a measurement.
{"formula": "K3PO3S", "space_group": "R3c", "property": "refractive index and optical absorption", "method": {"name": "r²SCAN by independent particles, moved to HSE06's gap, without excitons, local fields, phonons or spin–orbit coupling", "program": "dft", "known_error": "In our tests on 54 crystals with direct gaps over 1.2 eV, it missed the refractive index measured below the gap by 3% on average, while Abbe numbers were about a quarter too high, and absorption near the edge was often only half the measured."}, "notes": ["The remaining notes are on the crystal's structure and ground state.", "The gap in r²SCAN is typically 20 to 30% too narrow, by our tests."], "caution": "The crystal's structure or ground state is in some doubt; see the notes after the results.", "values": {"refractive_index_at_long_wavelengths": 1.64, "electronic_permittivity": 2.68, "refractive_index_at_589_nm": 1.66, "refractive_index_at_589_nm_by_polarisation": {"across c": 1.64, "along c": 1.71}, "birefringence_at_long_wavelengths": 0.067, "birefringence_at_589_nm": 0.074, "abbe_number": 40, "onset_of_direct_absorption_at_1_per_μm_eV": 5.33, "onset_above_band_gap_eV": 0.24, "onset_of_direct_absorption_at_10_per_μm_eV": 6.39, "direct_absorption_at_589_nm_per_μm": 0, "efficiency_of_an_ideal_solar_cell_0.5_μm_thick_by_direct_absorption_percent": 0.0}, "structure": {"cell": {"a": 9.295, "c": 13.035}, "sites": [["K", "18b", 0.0015, 0.311, 0], ["P", "6a", 0, 0, 0.2887], ["O", "18b", 0.0081, 0.1616, 0.8237], ["S", "6a", 0, 0, 0.1262]], "relaxed_in": "r²SCAN", "starting_structure": "a calculated one, made by putting other elements into a structure from the Materials Project or the Crystallography Open Database and relaxing it with the learned potential PET-OMat"}, "ground_state": {"method": "r²SCAN", "program": "dft", "energy_above_hull_meV_per_atom": 12, "magnetic_order": "none"}, "notes_on_the_results": {"notes": ["Every transition is moved up by 0.73 eV, which makes the least direct gap 5.09 eV, as in HSE06. That is also its band gap.", "The transition across r²SCAN's least direct gap, at Γ, is weak: its Kane energy 2|p|²/m is 0.11 eV, as a mean over polarisations (0.17 across c and 0.00 along c). That is summed over the 2 transitions within about 0.03 eV of the lowest. The first transition at that point whose mean Kane energy is 1 eV or more lies 0.19 eV higher.", "Some polarisation reaches 1 per μm at 5.30 eV, and at 6.06 eV all of them do, a spread of 0.75 eV. By axis, it is first reached at 5.30 eV across c and 6.06 eV along c.", "Up to 12 eV, the mean ε₂, smoothed by 0.1 eV, has 5 peaks, of which the lowest in energy and the most prominent are 2.7 at 6.9 eV, 3.0 at 7.4 eV, 3.3 at 8.5 eV and 3.2 at 9.5 eV.", "The onsets share the error of HSE06's gap. In our tests on crystals other than halides to which it gave 4 to 6 eV, HSE06 missed 14 measured band gaps by 0.4 eV on average, nearly always too narrow, and 28 edges of absorption by as much, either way.", "The remaining notes are on the crystal's structure and ground state.", "The crystal lies 12 meV per atom above another structure of this formula, one from OQMD in space group P2_1/m."]}, "run_times": {"this_property": ["HSE06 single point with band energies (16 atoms, 3×3×3 k-mesh, bands at 4 k-points): 25 s on 16 vCPUs (AMD EPYC).", "r²SCAN single point with independent-particle optics (16 atoms, 54 k-points, 119 bands, k·p interpolation between the k-points): 29 s on 4 vCPUs (AMD EPYC).", "r²SCAN single point with independent-particle optics (16 atoms, 54 k-points, 1 k-point for the optics, 33 empty bands): 14 s on 4 vCPUs (AMD EPYC).", "Together these used 9.5 vCPU-minutes."]}}